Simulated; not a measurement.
{"formula": "Sc4RuPd2In", "space_group": "R-3m", "property": "Bader charges", "method": {"name": "r²SCAN, with Bader's analysis of the density", "program": "our DFT code", "known_error": "In our tests on over 100 crystals, our DFT code's and VASP's mean charges of an element differed by 0.01 e in the median, and by about 0.3 e at most, in perchlorates, where our DFT code's match a calculation with all the electrons."}, "notes": ["A Bader charge is not an oxidation state: in a salt it's usually smaller, and in an alloy it also counts how the atoms share the space.", "Our own script averages the atoms' charges, and gives any maximum of the density on a bond between two like atoms of a non-metal or metalloid to those atoms.", "Electrons between the atoms, as in an electride, count as an atom's unless the density has a maximum there."], "values": {"mean_charges_e": {"Sc": 1.53, "Ru": -1.9, "Pd": -1.6, "In": -1.03}, "mean_basin_volumes_Å3": {"Sc": 11.1, "Ru": 26.2, "Pd": 25.4, "In": 27.0}}, "structure": {"cell": {"a": 4.708, "c": 23.222}, "sites": [["Sc", "6c", 0, 0, 0.1152], ["Sc", "6c", 0, 0, 0.3682], ["Ru", "3a", 0, 0, 0], ["Pd", "6c", 0, 0, 0.2488], ["In", "3b", 0, 0, 0.5]], "relaxed_in": "r²SCAN", "starting_structure": "a calculated one from the Alexandria database"}, "ground_state": {"method": "r²SCAN", "program": "our DFT code", "energy_above_hull_meV_per_atom": 63, "magnetic_order": "none"}, "run_times": {"this_property": ["Our DFT code, r²SCAN single point with Bader charges (8 atoms, 784 k-points): 21 s on 4 vCPUs (AMD EPYC)."]}}